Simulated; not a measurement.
{"material": "amorphous Al₀.₈P₀.₂O₁.₇ on GaN", "family": "amorphous insulators on GaN and silicon carbide", "design": {"channel": "GaN", "host": "Al", "guest": "P", "share": 0.2, "nitrogen": 0}, "what": "one periodic stack of amorphous Al₀.₈P₀.₂O₁.₇ and GaN(0001), with two interfaces", "formula": "Al37Ga120H18N120O87P9", "method": "Quenched from the melt with the learned potential PET-MAD, and partly relaxed in r²SCAN with the channel's inner planes held. The barriers use this stack's line-up, HSE06 edges for the channel, and dielectric-dependent PBE0 edges for the vibrating glass. The channel is two mirrored halves, whose backs are capped with hydrogen and face each other across a gap.", "check_against_measurements": {"summary": "Barriers for holes were compared with 18 photoemission values from three groups, mostly of simple oxides on GaN. A change of insulator within one group's values was 0.63 eV off, against 1.03 eV for predicting no change, but among the metal oxides alone it was hardly better than predicting no change. Barriers for electrons failed the same check (1.6 eV off, no better than no change), and oxynitrides, the interface's own dipole and the other properties are unchecked.", "properties": {"barrier for holes": {"bar": "missed, with an error in a change of 0.63 eV, where 0.5 was allowed and predicting no change gives 1.03", "least_change_taken_as_resolved": "0.65 eV"}}, "failed": {"barrier for electrons": "an error in a change of 1.63 eV, against a bar of 0.50 and 1.60 for predicting no change"}}, "known_limit": "Against 12 measured cases on GaN and SiC, ten of this method's conduction edges were within about 0.8 eV, as often high as low. MgO's was about 3 eV too low, and that of an oxide of Al and Ti 1.5 eV too high. So a change in the barrier for electrons between insulators was no better than predicting none.", "caveats": ["By our own rule, a cell is partly crystallised if its cations' strongest Bragg peak is over half a perfect crystal's. Glassy ones have 0.15 to 0.4 of it, and some lie between.", "The hybrid's gaps of these glasses can miss those of real films by about 2 eV either way. Silica's is 9.9 eV against a measured 8.9 (Afanas'ev and Stesmans, 2000), and MgO's barriers on GaN are 2.3 eV for holes and 0.1 for electrons, against a measured 1.2 and 2.8 (Supardan and colleagues, 2019)."], "against_photoemission": "This very pair wasn't compared. In the check's Al₂O₃ on GaN, the insulator's conduction edge over the channel's valence edge is 0.13 eV above the median of 3 series of measurements (whose values span 0.8 eV), and the barrier for holes is within 0.1 eV of the median of 2 series of measurements (whose values span 0.8 eV). This design may miss by another amount.", "quench_ps": 13.8, "partly_crystallised": false, "strongest_bragg_peak_of_the_cations": 0.181, "barriers_ev": {"electrons": 2.667, "holes": 2.295}, "r2scan_gap_at_one_k_point_ev": 1.608, "largest_force_left_ev_angstrom": 0.127, "structure_from_learned_potential": {"lattice_angstrom": [[9.567, 5.524, 0.0], [-9.567, 5.524, 0.0], [0.0, 0.0, 45.842]], "sites_fractional": [["Ga", 0.0048, 0.5023, 0.6092], ["Ga", 0.1805, 0.8373, 0.6128], ["Ga", 0.0004, 0.0025, 0.6132], ["Ga", 0.1812, 0.3386, 0.6154], ["Ga", 0.3356, 0.6648, 0.6084], ["Ga", 0.3391, 0.1676, 0.6101], ["Ga", 0.505, 0.5015, 0.6128], ["Ga", 0.6699, 0.8331, 0.6114], ["Ga", 0.5054, 0.9991, 0.6106], ["Ga", 0.6638, 0.3325, 0.6135], ["Ga", 0.8328, 0.6599, 0.616], ["Ga", 0.84, 0.1756, 0.6101], ["N", 0.1693, 0.6688, 0.5968], ["N", 0.3419, 0.0037, 0.5964], ["N", 0.167, 0.1664, 0.5991], ["N", 0.3382, 0.4995, 0.5969], ["N", 0.5052, 0.8333, 0.5968], ["N", 0.503, 0.3364, 0.5973], ["N", 0.6727, 0.668, 0.5986], ["N", 0.8351, 0.0043, 0.5984], ["N", 0.6715, 0.169, 0.5976], ["N", 0.8338, 0.4967, 0.5984], ["N", 0.0042, 0.8333, 0.6018], ["N", 0.0116, 0.3354, 0.5987], ["Ga", 0.167, 0.6676, 0.5547], ["Ga", 0.3343, 0.0005, 0.5548], ["Ga", 0.1663, 0.1672, 0.5561], ["Ga", 0.3338, 0.4987, 0.5552], ["Ga", 0.5012, 0.8337, 0.5548], ["Ga", 0.5008, 0.3342, 0.5554], ["Ga", 0.6673, 0.666, 0.5561], ["Ga", 0.8334, 0.0003, 0.5554], ["Ga", 0.6669, 0.1675, 0.5553], ["Ga", 0.8322, 0.4995, 0.5559], ["Ga", 0.0001, 0.8327, 0.5571], ["Ga", 0.0027, 0.3335, 0.5556], ["N", 0.0, 0.5, 0.5414], ["N", 0.1667, 0.8333, 0.5414], ["N", 0.0, 0.0, 0.5414], ["N", 0.1667, 0.3333, 0.5414], ["N", 0.3333, 0.6667, 0.5414], ["N", 0.3333, 0.1667, 0.5414], ["N", 0.5, 0.5, 0.5414], ["N", 0.6667, 0.8333, 0.5414], ["N", 0.5, 0.0, 0.5414], ["N", 0.6667, 0.3333, 0.5414], ["N", 0.8333, 0.6667, 0.5414], ["N", 0.8333, 0.1667, 0.5414], ["Ga", 0.0, 0.5, 0.4987], ["Ga", 0.1667, 0.8333, 0.4987], ["Ga", 0.0, 0.0, 0.4987], ["Ga", 0.1667, 0.3333, 0.4987], ["Ga", 0.3333, 0.6667, 0.4987], ["Ga", 0.3333, 0.1667, 0.4987], ["Ga", 0.5, 0.5, 0.4987], ["Ga", 0.6667, 0.8333, 0.4987], ["Ga", 0.5, 0.0, 0.4987], ["Ga", 0.6667, 0.3333, 0.4987], ["Ga", 0.8333, 0.6667, 0.4987], ["Ga", 0.8333, 0.1667, 0.4987], ["N", 0.1667, 0.6667, 0.4848], ["N", 0.3333, 1.0, 0.4848], ["N", 0.1667, 0.1667, 0.4848], ["N", 0.3333, 0.5, 0.4848], ["N", 0.5, 0.8333, 0.4848], ["N", 0.5, 0.3333, 0.4848], ["N", 0.6667, 0.6667, 0.4848], ["N", 0.8333, 1.0, 0.4848], ["N", 0.6667, 0.1667, 0.4848], ["N", 0.8333, 0.5, 0.4848], ["N", 0.0, 0.8333, 0.4848], ["N", 1.0, 0.3333, 0.4848], ["Ga", 0.1667, 0.6667, 0.4421], ["Ga", 0.3333, 1.0, 0.4421], ["Ga", 0.1667, 0.1667, 0.4421], ["Ga", 0.3333, 0.5, 0.4421], ["Ga", 0.5, 0.8333, 0.4421], ["Ga", 0.5, 0.3333, 0.4421], ["Ga", 0.6667, 0.6667, 0.4421], ["Ga", 0.8333, 1.0, 0.4421], ["Ga", 0.6667, 0.1667, 0.4421], ["Ga", 0.8333, 0.5, 0.4421], ["Ga", 0.0, 0.8333, 0.4421], ["Ga", 1.0, 0.3333, 0.4421], ["N", 0.0, 0.5, 0.4281], ["N", 0.1667, 0.8333, 0.4281], ["N", 0.0, 0.0, 0.4281], ["N", 0.1667, 0.3333, 0.4281], ["N", 0.3333, 0.6667, 0.4281], ["N", 0.3333, 0.1667, 0.4281], ["N", 0.5, 0.5, 0.4281], ["N", 0.6667, 0.8333, 0.4281], ["N", 0.5, 0.0, 0.4281], ["N", 0.6667, 0.3333, 0.4281], ["N", 0.8333, 0.6667, 0.4281], ["N", 0.8333, 0.1667, 0.4281], ["Ga", 0.0, 0.5, 0.3854], ["Ga", 0.1667, 0.8333, 0.3854], ["Ga", 0.0, 0.0, 0.3854], ["Ga", 0.1667, 0.3333, 0.3854], ["Ga", 0.3333, 0.6667, 0.3854], ["Ga", 0.3333, 0.1667, 0.3854], ["Ga", 0.5, 0.5, 0.3854], ["Ga", 0.6667, 0.8333, 0.3854], ["Ga", 0.5, 0.0, 0.3854], ["Ga", 0.6667, 0.3333, 0.3854], ["Ga", 0.8333, 0.6667, 0.3854], ["Ga", 0.8333, 0.1667, 0.3854], ["N", 0.1667, 0.6667, 0.3715], ["N", 0.3333, 1.0, 0.3715], ["N", 0.1667, 0.1667, 0.3715], ["N", 0.3333, 0.5, 0.3715], ["N", 0.5, 0.8333, 0.3715], ["N", 0.5, 0.3333, 0.3715], ["N", 0.6667, 0.6667, 0.3715], ["N", 0.8333, 1.0, 0.3715], ["N", 0.6667, 0.1667, 0.3715], ["N", 0.8333, 0.5, 0.3715], ["N", 0.0, 0.8333, 0.3715], ["N", 1.0, 0.3333, 0.3715], ["H", 0.3333, 1.0, 0.3492], ["H", 0.1667, 0.1667, 0.3492], ["H", 0.3333, 0.5, 0.3492], ["H", 0.5, 0.8333, 0.3492], ["H", 0.6667, 0.6667, 0.3492], ["H", 0.6667, 0.1667, 0.3492], ["H", 0.8333, 0.5, 0.3492], ["H", 0.0, 0.8333, 0.3492], ["H", 1.0, 0.3333, 0.3492], ["Ga", 0.994, 0.4979, 0.9995], ["Ga", 0.171, 0.8373, 0.0001], ["Ga", 0.0032, 0.0022, 0.0011], ["Ga", 0.1686, 0.338, 0.0018], ["Ga", 0.3352, 0.6752, 0.0008], ["Ga", 0.3367, 0.1649, 0.0015], ["Ga", 0.4995, 0.5014, 0.0016], ["Ga", 0.6724, 0.8359, 0.9993], ["Ga", 0.5098, 0.0079, 0.9976], ["Ga", 0.663, 0.3406, 0.9996], ["Ga", 0.8368, 0.6717, 0.0029], ["Ga", 0.8353, 0.1675, 0.0006], ["N", 0.1626, 0.6648, 0.0129], ["N", 0.3404, 0.9974, 0.0148], ["N", 0.1682, 0.1701, 0.0136], ["N", 0.3343, 0.5063, 0.0143], ["N", 0.5062, 0.8376, 0.013], ["N", 0.4983, 0.3358, 0.0151], ["N", 0.6667, 0.6681, 0.0145], ["N", 0.8357, 0.0022, 0.0144], ["N", 0.6722, 0.177, 0.0132], ["N", 0.8335, 0.5033, 0.0143], ["N", 0.0063, 0.8378, 0.0152], ["N", 0.0002, 0.3353, 0.0142], ["Ga", 0.1657, 0.6663, 0.0562], ["Ga", 0.3348, 0.9991, 0.0567], ["Ga", 0.167, 0.1669, 0.0567], ["Ga", 0.3337, 0.5011, 0.0569], ["Ga", 0.5014, 0.8347, 0.056], ["Ga", 0.5002, 0.3335, 0.0571], ["Ga", 0.6664, 0.6672, 0.057], ["Ga", 0.8334, 0.0001, 0.0568], ["Ga", 0.6668, 0.1679, 0.0561], ["Ga", 0.8333, 0.4998, 0.0568], ["Ga", 0.0016, 0.8342, 0.0572], ["Ga", 0.9997, 0.3336, 0.0568], ["N", 0.0, 0.5, 0.0706], ["N", 0.1667, 0.8333, 0.0706], ["N", 0.0, 0.0, 0.0706], ["N", 0.1667, 0.3333, 0.0706], ["N", 0.3333, 0.6667, 0.0706], ["N", 0.3333, 0.1667, 0.0706], ["N", 0.5, 0.5, 0.0706], ["N", 0.6667, 0.8333, 0.0706], ["N", 0.5, 0.0, 0.0706], ["N", 0.6667, 0.3333, 0.0706], ["N", 0.8333, 0.6667, 0.0706], ["N", 0.8333, 0.1667, 0.0706], ["Ga", 0.0, 0.5, 0.1133], ["Ga", 0.1667, 0.8333, 0.1133], ["Ga", 0.0, 0.0, 0.1133], ["Ga", 0.1667, 0.3333, 0.1133], ["Ga", 0.3333, 0.6667, 0.1133], ["Ga", 0.3333, 0.1667, 0.1133], ["Ga", 0.5, 0.5, 0.1133], ["Ga", 0.6667, 0.8333, 0.1133], ["Ga", 0.5, 0.0, 0.1133], ["Ga", 0.6667, 0.3333, 0.1133], ["Ga", 0.8333, 0.6667, 0.1133], ["Ga", 0.8333, 0.1667, 0.1133], ["N", 0.1667, 0.6667, 0.1273], ["N", 0.3333, 1.0, 0.1273], ["N", 0.1667, 0.1667, 0.1273], ["N", 0.3333, 0.5, 0.1273], ["N", 0.5, 0.8333, 0.1273], ["N", 0.5, 0.3333, 0.1273], ["N", 0.6667, 0.6667, 0.1273], ["N", 0.8333, 1.0, 0.1273], ["N", 0.6667, 0.1667, 0.1273], ["N", 0.8333, 0.5, 0.1273], ["N", 0.0, 0.8333, 0.1273], ["N", 1.0, 0.3333, 0.1273], ["Ga", 0.1667, 0.6667, 0.17], ["Ga", 0.3333, 1.0, 0.17], ["Ga", 0.1667, 0.1667, 0.17], ["Ga", 0.3333, 0.5, 0.17], ["Ga", 0.5, 0.8333, 0.17], ["Ga", 0.5, 0.3333, 0.17], ["Ga", 0.6667, 0.6667, 0.17], ["Ga", 0.8333, 1.0, 0.17], ["Ga", 0.6667, 0.1667, 0.17], ["Ga", 0.8333, 0.5, 0.17], ["Ga", 0.0, 0.8333, 0.17], ["Ga", 1.0, 0.3333, 0.17], ["N", 0.0, 0.5, 0.1839], ["N", 0.1667, 0.8333, 0.1839], ["N", 0.0, 0.0, 0.1839], ["N", 0.1667, 0.3333, 0.1839], ["N", 0.3333, 0.6667, 0.1839], ["N", 0.3333, 0.1667, 0.1839], ["N", 0.5, 0.5, 0.1839], ["N", 0.6667, 0.8333, 0.1839], ["N", 0.5, 0.0, 0.1839], ["N", 0.6667, 0.3333, 0.1839], ["N", 0.8333, 0.6667, 0.1839], ["N", 0.8333, 0.1667, 0.1839], ["Ga", 0.0, 0.5, 0.2266], ["Ga", 0.1667, 0.8333, 0.2266], ["Ga", 0.0, 0.0, 0.2266], ["Ga", 0.1667, 0.3333, 0.2266], ["Ga", 0.3333, 0.6667, 0.2266], ["Ga", 0.3333, 0.1667, 0.2266], ["Ga", 0.5, 0.5, 0.2266], ["Ga", 0.6667, 0.8333, 0.2266], ["Ga", 0.5, 0.0, 0.2266], ["Ga", 0.6667, 0.3333, 0.2266], ["Ga", 0.8333, 0.6667, 0.2266], ["Ga", 0.8333, 0.1667, 0.2266], ["N", 0.1667, 0.6667, 0.2406], ["N", 0.3333, 1.0, 0.2406], ["N", 0.1667, 0.1667, 0.2406], ["N", 0.3333, 0.5, 0.2406], ["N", 0.5, 0.8333, 0.2406], ["N", 0.5, 0.3333, 0.2406], ["N", 0.6667, 0.6667, 0.2406], ["N", 0.8333, 1.0, 0.2406], ["N", 0.6667, 0.1667, 0.2406], ["N", 0.8333, 0.5, 0.2406], ["N", 0.0, 0.8333, 0.2406], ["N", 1.0, 0.3333, 0.2406], ["H", 0.3333, 1.0, 0.2628], ["H", 0.1667, 0.1667, 0.2628], ["H", 0.3333, 0.5, 0.2628], ["H", 0.5, 0.8333, 0.2628], ["H", 0.6667, 0.6667, 0.2628], ["H", 0.6667, 0.1667, 0.2628], ["H", 0.8333, 0.5, 0.2628], ["H", 0.0, 0.8333, 0.2628], ["H", 1.0, 0.3333, 0.2628], ["O", 0.5541, 0.0214, 0.8743], ["O", 0.1695, 0.3782, 0.9613], ["O", 0.7062, 0.0845, 0.8062], ["O", 0.1899, 0.8424, 0.9596], ["O", 0.3746, 0.9506, 0.6951], ["O", 0.2898, 0.16, 0.7], ["O", 0.2231, 0.1012, 0.912], ["Al", 0.7876, 0.5395, 0.6872], ["Al", 0.6098, 0.915, 0.8191], ["O", 0.4613, 0.1564, 0.8013], ["Al", 0.768, 0.6668, 0.8956], ["O", 0.9493, 0.45, 0.9589], ["Al", 0.8476, 0.4403, 0.832], ["O", 0.2735, 0.8831, 0.8537], ["O", 0.3388, 0.4406, 0.7558], ["O", 0.7832, 0.0183, 0.6904], ["Al", 0.1877, 0.2391, 0.7993], ["O", 0.8767, 0.1992, 0.7393], ["O", 0.8629, 0.1738, 0.8589], ["P", 0.2792, 0.8273, 0.8236], ["Al", 0.3037, 0.3979, 0.8467], ["Al", 0.4768, 0.7521, 0.7312], ["Al", 0.4954, 0.4802, 0.733], ["Al", 0.6656, 0.3732, 0.7447], ["O", 0.7035, 0.8323, 0.6521], ["O", 0.8986, 0.607, 0.8153], ["O", 0.5978, 0.6091, 0.9107], ["P", 0.939, 0.3806, 0.6704], ["O", 0.4743, 0.5662, 0.8524], ["O", 0.2099, 0.1254, 0.7757], ["O", 0.4905, 0.4907, 0.6525], ["O", 0.0257, 0.4985, 0.6495], ["O", 0.9236, 0.6798, 0.7096], ["O", 0.2662, 0.8688, 0.6486], ["Al", 0.7092, 0.7833, 0.768], ["P", 0.8589, 0.836, 0.9493], ["Al", 0.2613, 0.0106, 0.9396], ["Al", 0.8003, 0.4182, 0.9362], ["Al", 0.9429, 0.2135, 0.8253], ["O", 0.4093, 0.1597, 0.8752], ["O", 0.7609, 0.5249, 0.9154], ["O", 0.8456, 0.7011, 0.963], ["P", 0.9885, 0.8344, 0.7038], ["O", 0.2324, 0.8923, 0.8001], ["O", 0.7304, 0.8463, 0.9598], ["Al", 0.7247, 0.0566, 0.7241], ["Al", 0.3338, 0.5194, 0.948], ["O", 0.2936, 0.3038, 0.8781], ["Al", 0.044, 0.3068, 0.7242], ["O", 0.4885, 0.784, 0.8936], ["O", 0.3386, 0.9337, 0.9163], ["O", 0.2317, 0.3633, 0.6546], ["O", 0.0351, 0.3516, 0.689], ["Al", 0.6384, 0.664, 0.8332], ["P", 0.2611, 0.5173, 0.763], ["Al", 0.343, 0.3047, 0.6726], ["O", 0.8011, 0.5062, 0.7663], ["O", 0.8508, 0.417, 0.6902], ["O", 0.8698, 0.824, 0.9165], ["O", 0.8743, 0.434, 0.8687], ["P", 0.3451, 0.223, 0.8956], ["O", 0.7624, 0.2569, 0.9185], ["O", 0.0911, 0.1802, 0.7341], ["O", 0.2322, 0.4868, 0.7959], ["Al", 0.4737, 0.6177, 0.8893], ["O", 0.3883, 0.4451, 0.7009], ["Al", 0.2047, 0.1005, 0.7341], ["O", 0.8551, 0.8467, 0.6945], ["O", 0.172, 0.6737, 0.8229], ["O", 0.3424, 0.046, 0.7449], ["Al", 0.3861, 0.5562, 0.6706], ["O", 0.6218, 0.2863, 0.6517], ["Al", 0.3925, 0.833, 0.6684], ["O", 0.6627, 0.8896, 0.8547], ["Al", 0.867, 0.2884, 0.8845], ["Al", 0.6492, 0.1583, 0.6662], ["Al", 0.5206, 0.3473, 0.8009], ["O", 0.429, 0.8557, 0.818], ["O", 0.0535, 0.923, 0.7311], ["O", 0.3322, 0.6757, 0.9594], ["O", 0.6397, 0.1397, 0.704], ["O", 0.8686, 0.1694, 0.9597], ["O", 0.4576, 0.3206, 0.9168], ["Al", 0.7102, 0.0935, 0.9375], ["Al", 0.9402, 0.0975, 0.7575], ["O", 0.9578, 0.0247, 0.6533], ["P", 0.6104, 0.9249, 0.8828], ["O", 0.5503, 0.9329, 0.7378], ["O", 0.5804, 0.6721, 0.7422], ["O", 0.4765, 0.5023, 0.9612], ["O", 0.6635, 0.3908, 0.9609], ["Al", 0.586, 0.469, 0.9346], ["O", 0.5224, 0.3761, 0.7616], ["O", 0.5475, 0.9883, 0.6503], ["O", 0.3421, 0.6742, 0.7575], ["O", 0.428, 0.7184, 0.6951], ["O", 0.6848, 0.3392, 0.8144], ["O", 0.1589, 0.6421, 0.9108], ["O", 0.3214, 0.5195, 0.9104], ["O", 0.6515, 0.5476, 0.8053], ["O", 0.1226, 0.4544, 0.7465], ["Al", 0.1375, 0.505, 0.8244], ["O", 0.8102, 0.6171, 0.6541], ["O", 0.9935, 0.1535, 0.7926], ["O", 0.3466, 0.1411, 0.9639], ["O", 0.1305, 0.2751, 0.8327], ["O", 0.994, 0.9663, 0.9607], ["O", 0.7606, 0.6918, 0.8592], ["O", 0.9622, 0.384, 0.8172], ["Al", 0.3135, 0.0488, 0.7818], ["O", 0.8405, 0.7442, 0.7783], ["Al", 0.3857, 0.9935, 0.8802], ["Al", 0.2737, 0.0098, 0.6743], ["Al", 0.4805, 0.0444, 0.7256], ["P", 0.8255, 0.934, 0.6711], ["O", 0.6474, 0.461, 0.7138], ["O", 0.569, 0.0171, 0.9604], ["Al", 0.0046, 0.331, 0.9451], ["P", 0.8057, 0.602, 0.7905], ["O", 0.7869, 0.9446, 0.7508], ["O", 0.0249, 0.3499, 0.9072], ["O", 0.2147, 0.502, 0.8579], ["O", 0.6346, 0.207, 0.7556], ["O", 0.3262, 0.1576, 0.6498], ["O", 0.6412, 0.7838, 0.8041], ["O", 0.7152, 0.9927, 0.9077], ["Al", 0.6333, 0.1834, 0.794], ["Al", 0.2643, 0.7656, 0.9351], ["O", 0.3659, 0.3386, 0.8155], ["Al", 0.1676, 0.5095, 0.894], ["O", 0.0899, 0.8936, 0.6789], ["O", 0.837, 0.2388, 0.6534], ["O", 0.3541, 0.6724, 0.6478]]}, "structure_after_r2scan": {"lattice_angstrom": [[9.567, 5.524, 0.0], [-9.567, 5.524, 0.0], [0.0, 0.0, 45.842]], "sites_fractional": [["Ga", 0.0012, 0.5002, 0.6097], ["Ga", 0.1757, 0.8352, 0.6127], ["Ga", 0.9965, 0.001, 0.6132], ["Ga", 0.1766, 0.3365, 0.615], ["Ga", 0.3322, 0.6631, 0.6084], ["Ga", 0.335, 0.1654, 0.6106], ["Ga", 0.5014, 0.5006, 0.613], ["Ga", 0.6669, 0.8315, 0.6111], ["Ga", 0.5015, 0.9967, 0.6106], ["Ga", 0.659, 0.3293, 0.6133], ["Ga", 0.8286, 0.6571, 0.6159], ["Ga", 0.8363, 0.1738, 0.6102], ["N", 0.1653, 0.6668, 0.5969], ["N", 0.3384, 0.0021, 0.5966], ["N", 0.1634, 0.1646, 0.599], ["N", 0.3345, 0.4978, 0.5968], ["N", 0.5022, 0.8314, 0.5968], ["N", 0.4986, 0.3344, 0.5975], ["N", 0.6698, 0.6667, 0.5985], ["N", 0.8322, 0.0029, 0.5983], ["N", 0.6678, 0.1664, 0.5975], ["N", 0.8305, 0.4943, 0.5986], ["N", 0.0001, 0.8318, 0.6019], ["N", 0.0075, 0.3336, 0.5986], ["Ga", 0.1665, 0.6673, 0.5548], ["Ga", 0.3342, 0.0006, 0.5549], ["Ga", 0.1659, 0.1669, 0.5562], ["Ga", 0.3336, 0.4986, 0.5552], ["Ga", 0.5009, 0.8336, 0.5548], ["Ga", 0.5002, 0.334, 0.5556], ["Ga", 0.6669, 0.6657, 0.5561], ["Ga", 0.8332, 0.0004, 0.5554], ["Ga", 0.6665, 0.1672, 0.5553], ["Ga", 0.8319, 0.4992, 0.556], ["Ga", 0.9995, 0.8325, 0.5572], ["Ga", 0.0023, 0.3334, 0.5556], ["N", 0.0, 0.5, 0.5414], ["N", 0.1667, 0.8333, 0.5414], ["N", 0.0, 0.0, 0.5414], ["N", 0.1667, 0.3333, 0.5414], ["N", 0.3333, 0.6667, 0.5414], ["N", 0.3333, 0.1667, 0.5414], ["N", 0.5, 0.5, 0.5414], ["N", 0.6667, 0.8333, 0.5414], ["N", 0.5, 0.0, 0.5414], ["N", 0.6667, 0.3333, 0.5414], ["N", 0.8333, 0.6667, 0.5414], ["N", 0.8333, 0.1667, 0.5414], ["Ga", 0.0, 0.5, 0.4987], ["Ga", 0.1667, 0.8333, 0.4987], ["Ga", 0.0, 0.0, 0.4987], ["Ga", 0.1667, 0.3333, 0.4987], ["Ga", 0.3333, 0.6667, 0.4987], ["Ga", 0.3333, 0.1667, 0.4987], ["Ga", 0.5, 0.5, 0.4987], ["Ga", 0.6667, 0.8333, 0.4987], ["Ga", 0.5, 0.0, 0.4987], ["Ga", 0.6667, 0.3333, 0.4987], ["Ga", 0.8333, 0.6667, 0.4987], ["Ga", 0.8333, 0.1667, 0.4987], ["N", 0.1667, 0.6667, 0.4848], ["N", 0.3333, 1.0, 0.4848], ["N", 0.1667, 0.1667, 0.4848], ["N", 0.3333, 0.5, 0.4848], ["N", 0.5, 0.8333, 0.4848], ["N", 0.5, 0.3333, 0.4848], ["N", 0.6667, 0.6667, 0.4848], ["N", 0.8333, 1.0, 0.4848], ["N", 0.6667, 0.1667, 0.4848], ["N", 0.8333, 0.5, 0.4848], ["N", 0.0, 0.8333, 0.4848], ["N", 1.0, 0.3333, 0.4848], ["Ga", 0.1667, 0.6667, 0.4421], ["Ga", 0.3333, 1.0, 0.4421], ["Ga", 0.1667, 0.1667, 0.4421], ["Ga", 0.3333, 0.5, 0.4421], ["Ga", 0.5, 0.8333, 0.4421], ["Ga", 0.5, 0.3333, 0.4421], ["Ga", 0.6667, 0.6667, 0.4421], ["Ga", 0.8333, 1.0, 0.4421], ["Ga", 0.6667, 0.1667, 0.4421], ["Ga", 0.8333, 0.5, 0.4421], ["Ga", 0.0, 0.8333, 0.4421], ["Ga", 1.0, 0.3333, 0.4421], ["N", 0.0, 0.5, 0.4281], ["N", 0.1667, 0.8333, 0.4281], ["N", 0.0, 0.0, 0.4281], ["N", 0.1667, 0.3333, 0.4281], ["N", 0.3333, 0.6667, 0.4281], ["N", 0.3333, 0.1667, 0.4281], ["N", 0.5, 0.5, 0.4281], ["N", 0.6667, 0.8333, 0.4281], ["N", 0.5, 0.0, 0.4281], ["N", 0.6667, 0.3333, 0.4281], ["N", 0.8333, 0.6667, 0.4281], ["N", 0.8333, 0.1667, 0.4281], ["Ga", 0.0, 0.5, 0.3854], ["Ga", 0.1667, 0.8333, 0.3854], ["Ga", 0.0, 0.0, 0.3854], ["Ga", 0.1667, 0.3333, 0.3854], ["Ga", 0.3333, 0.6667, 0.3854], ["Ga", 0.3333, 0.1667, 0.3854], ["Ga", 0.5, 0.5, 0.3854], ["Ga", 0.6667, 0.8333, 0.3854], ["Ga", 0.5, 0.0, 0.3854], ["Ga", 0.6667, 0.3333, 0.3854], ["Ga", 0.8333, 0.6667, 0.3854], ["Ga", 0.8333, 0.1667, 0.3854], ["N", 0.1667, 0.6667, 0.3715], ["N", 0.3333, 1.0, 0.3715], ["N", 0.1667, 0.1667, 0.3715], ["N", 0.3333, 0.5, 0.3715], ["N", 0.5, 0.8333, 0.3715], ["N", 0.5, 0.3333, 0.3715], ["N", 0.6667, 0.6667, 0.3715], ["N", 0.8333, 1.0, 0.3715], ["N", 0.6667, 0.1667, 0.3715], ["N", 0.8333, 0.5, 0.3715], ["N", 0.0, 0.8333, 0.3715], ["N", 1.0, 0.3333, 0.3715], ["H", 0.3333, 1.0, 0.3492], ["H", 0.1667, 0.1667, 0.3492], ["H", 0.3333, 0.5, 0.3492], ["H", 0.5, 0.8333, 0.3492], ["H", 0.6667, 0.6667, 0.3492], ["H", 0.6667, 0.1667, 0.3492], ["H", 0.8333, 0.5, 0.3492], ["H", 0.0, 0.8333, 0.3492], ["H", 1.0, 0.3333, 0.3492], ["Ga", 0.9915, 0.496, 0.9993], ["Ga", 0.169, 0.8356, 0.0], ["Ga", 0.0011, 0.0002, 0.0005], ["Ga", 0.1664, 0.3364, 0.0016], ["Ga", 0.3336, 0.6739, 0.0005], ["Ga", 0.3344, 0.1632, 0.001], ["Ga", 0.4977, 0.4994, 0.0012], ["Ga", 0.6704, 0.834, 0.9992], ["Ga", 0.5076, 0.006, 0.9976], ["Ga", 0.661, 0.3387, 0.9995], ["Ga", 0.8348, 0.6701, 0.0027], ["Ga", 0.8333, 0.1654, 0.0004], ["N", 0.161, 0.6632, 0.0129], ["N", 0.3386, 0.9961, 0.0147], ["N", 0.1659, 0.1684, 0.0134], ["N", 0.3326, 0.5048, 0.0141], ["N", 0.5046, 0.8361, 0.0129], ["N", 0.4962, 0.334, 0.015], ["N", 0.6646, 0.6663, 0.0144], ["N", 0.8342, 0.0004, 0.0142], ["N", 0.6705, 0.1751, 0.0131], ["N", 0.8317, 0.5019, 0.0142], ["N", 0.0045, 0.8365, 0.015], ["N", 0.9982, 0.3338, 0.0141], ["Ga", 0.1654, 0.6661, 0.0562], ["Ga", 0.3347, 0.999, 0.0566], ["Ga", 0.1666, 0.1667, 0.0565], ["Ga", 0.3335, 0.5011, 0.0568], ["Ga", 0.5012, 0.8345, 0.056], ["Ga", 0.4998, 0.3334, 0.057], ["Ga", 0.666, 0.6669, 0.0569], ["Ga", 0.8333, 0.9999, 0.0567], ["Ga", 0.6667, 0.1678, 0.056], ["Ga", 0.8331, 0.4997, 0.0567], ["Ga", 0.0015, 0.8342, 0.0571], ["Ga", 0.9994, 0.3335, 0.0567], ["N", 0.0, 0.5, 0.0706], ["N", 0.1667, 0.8333, 0.0706], ["N", 0.0, 0.0, 0.0706], ["N", 0.1667, 0.3333, 0.0706], ["N", 0.3333, 0.6667, 0.0706], ["N", 0.3333, 0.1667, 0.0706], ["N", 0.5, 0.5, 0.0706], ["N", 0.6667, 0.8333, 0.0706], ["N", 0.5, 0.0, 0.0706], ["N", 0.6667, 0.3333, 0.0706], ["N", 0.8333, 0.6667, 0.0706], ["N", 0.8333, 0.1667, 0.0706], ["Ga", 0.0, 0.5, 0.1133], ["Ga", 0.1667, 0.8333, 0.1133], ["Ga", 0.0, 0.0, 0.1133], ["Ga", 0.1667, 0.3333, 0.1133], ["Ga", 0.3333, 0.6667, 0.1133], ["Ga", 0.3333, 0.1667, 0.1133], ["Ga", 0.5, 0.5, 0.1133], ["Ga", 0.6667, 0.8333, 0.1133], ["Ga", 0.5, 0.0, 0.1133], ["Ga", 0.6667, 0.3333, 0.1133], ["Ga", 0.8333, 0.6667, 0.1133], ["Ga", 0.8333, 0.1667, 0.1133], ["N", 0.1667, 0.6667, 0.1273], ["N", 0.3333, 1.0, 0.1273], ["N", 0.1667, 0.1667, 0.1273], ["N", 0.3333, 0.5, 0.1273], ["N", 0.5, 0.8333, 0.1273], ["N", 0.5, 0.3333, 0.1273], ["N", 0.6667, 0.6667, 0.1273], ["N", 0.8333, 1.0, 0.1273], ["N", 0.6667, 0.1667, 0.1273], ["N", 0.8333, 0.5, 0.1273], ["N", 0.0, 0.8333, 0.1273], ["N", 1.0, 0.3333, 0.1273], ["Ga", 0.1667, 0.6667, 0.17], ["Ga", 0.3333, 1.0, 0.17], ["Ga", 0.1667, 0.1667, 0.17], ["Ga", 0.3333, 0.5, 0.17], ["Ga", 0.5, 0.8333, 0.17], ["Ga", 0.5, 0.3333, 0.17], ["Ga", 0.6667, 0.6667, 0.17], ["Ga", 0.8333, 1.0, 0.17], ["Ga", 0.6667, 0.1667, 0.17], ["Ga", 0.8333, 0.5, 0.17], ["Ga", 0.0, 0.8333, 0.17], ["Ga", 1.0, 0.3333, 0.17], ["N", 0.0, 0.5, 0.1839], ["N", 0.1667, 0.8333, 0.1839], ["N", 0.0, 0.0, 0.1839], ["N", 0.1667, 0.3333, 0.1839], ["N", 0.3333, 0.6667, 0.1839], ["N", 0.3333, 0.1667, 0.1839], ["N", 0.5, 0.5, 0.1839], ["N", 0.6667, 0.8333, 0.1839], ["N", 0.5, 0.0, 0.1839], ["N", 0.6667, 0.3333, 0.1839], ["N", 0.8333, 0.6667, 0.1839], ["N", 0.8333, 0.1667, 0.1839], ["Ga", 0.0, 0.5, 0.2266], ["Ga", 0.1667, 0.8333, 0.2266], ["Ga", 0.0, 0.0, 0.2266], ["Ga", 0.1667, 0.3333, 0.2266], ["Ga", 0.3333, 0.6667, 0.2266], ["Ga", 0.3333, 0.1667, 0.2266], ["Ga", 0.5, 0.5, 0.2266], ["Ga", 0.6667, 0.8333, 0.2266], ["Ga", 0.5, 0.0, 0.2266], ["Ga", 0.6667, 0.3333, 0.2266], ["Ga", 0.8333, 0.6667, 0.2266], ["Ga", 0.8333, 0.1667, 0.2266], ["N", 0.1667, 0.6667, 0.2406], ["N", 0.3333, 1.0, 0.2406], ["N", 0.1667, 0.1667, 0.2406], ["N", 0.3333, 0.5, 0.2406], ["N", 0.5, 0.8333, 0.2406], ["N", 0.5, 0.3333, 0.2406], ["N", 0.6667, 0.6667, 0.2406], ["N", 0.8333, 1.0, 0.2406], ["N", 0.6667, 0.1667, 0.2406], ["N", 0.8333, 0.5, 0.2406], ["N", 0.0, 0.8333, 0.2406], ["N", 1.0, 0.3333, 0.2406], ["H", 0.3333, 1.0, 0.2628], ["H", 0.1667, 0.1667, 0.2628], ["H", 0.3333, 0.5, 0.2628], ["H", 0.5, 0.8333, 0.2628], ["H", 0.6667, 0.6667, 0.2628], ["H", 0.6667, 0.1667, 0.2628], ["H", 0.8333, 0.5, 0.2628], ["H", 0.0, 0.8333, 0.2628], ["H", 1.0, 0.3333, 0.2628], ["O", 0.5441, 0.0143, 0.8743], ["O", 0.164, 0.3752, 0.9611], ["O", 0.6854, 0.067, 0.8054], ["O", 0.1851, 0.8382, 0.9595], ["O", 0.364, 0.9454, 0.6954], ["O", 0.2725, 0.1503, 0.7006], ["O", 0.2154, 0.0936, 0.9117], ["Al", 0.7734, 0.5309, 0.6869], ["Al", 0.5951, 0.9, 0.8194], ["O", 0.4453, 0.1437, 0.8012], ["Al", 0.7601, 0.6592, 0.8952], ["O", 0.9424, 0.4447, 0.9588], ["Al", 0.8341, 0.4267, 0.8314], ["O", 0.2624, 0.8725, 0.8539], ["O", 0.3252, 0.4322, 0.7556], ["O", 0.7768, 0.0152, 0.6909], ["Al", 0.1727, 0.2226, 0.8006], ["O", 0.8612, 0.1888, 0.7407], ["O", 0.8506, 0.165, 0.8593], ["P", 0.2654, 0.8122, 0.8241], ["Al", 0.294, 0.3901, 0.8468], ["Al", 0.464, 0.7431, 0.7313], ["Al", 0.4804, 0.4701, 0.7329], ["Al", 0.6482, 0.3602, 0.7441], ["O", 0.6947, 0.8325, 0.6519], ["O", 0.8854, 0.5923, 0.8143], ["O", 0.5895, 0.6013, 0.9102], ["P", 0.9291, 0.3733, 0.6708], ["O", 0.4643, 0.5576, 0.8523], ["O", 0.1934, 0.1107, 0.7765], ["O", 0.4814, 0.4906, 0.6523], ["O", 0.0186, 0.4901, 0.6499], ["O", 0.9084, 0.6703, 0.7096], ["O", 0.2558, 0.8641, 0.6489], ["Al", 0.696, 0.771, 0.7681], ["P", 0.8525, 0.8305, 0.949], ["Al", 0.2549, 0.0049, 0.9393], ["Al", 0.7931, 0.4126, 0.9362], ["Al", 0.9326, 0.2036, 0.8261], ["O", 0.3981, 0.1513, 0.8742], ["O", 0.754, 0.5184, 0.9152], ["O", 0.8396, 0.696, 0.9628], ["P", 0.974, 0.8251, 0.704], ["O", 0.2212, 0.8773, 0.8002], ["O", 0.7247, 0.8422, 0.9595], ["Al", 0.7121, 0.048, 0.7243], ["Al", 0.3285, 0.5154, 0.9479], ["O", 0.2846, 0.2967, 0.8783], ["Al", 0.0281, 0.2968, 0.7256], ["O", 0.4802, 0.7772, 0.8938], ["O", 0.3301, 0.9272, 0.9159], ["O", 0.2207, 0.3592, 0.6545], ["O", 0.0209, 0.3419, 0.6903], ["Al", 0.6274, 0.6503, 0.8329], ["P", 0.2483, 0.5087, 0.7635], ["Al", 0.3239, 0.2944, 0.6735], ["O", 0.7851, 0.491, 0.7657], ["O", 0.8385, 0.4102, 0.6896], ["O", 0.861, 0.817, 0.9163], ["O", 0.8643, 0.4255, 0.8681], ["P", 0.3371, 0.2155, 0.8952], ["O", 0.7546, 0.2514, 0.9184], ["O", 0.076, 0.1706, 0.7353], ["O", 0.2235, 0.4812, 0.7965], ["Al", 0.4657, 0.6112, 0.8891], ["O", 0.375, 0.4371, 0.7007], ["Al", 0.1885, 0.0897, 0.7348], ["O", 0.8415, 0.8376, 0.694], ["O", 0.1554, 0.6597, 0.8239], ["O", 0.326, 0.0344, 0.745], ["Al", 0.3748, 0.5505, 0.6706], ["O", 0.61, 0.2782, 0.651], ["Al", 0.3817, 0.8281, 0.6687], ["O", 0.6535, 0.8829, 0.855], ["Al", 0.858, 0.282, 0.8845], ["Al", 0.6387, 0.1528, 0.6664], ["Al", 0.5054, 0.334, 0.8007], ["O", 0.4134, 0.8359, 0.8186], ["O", 0.0372, 0.9133, 0.7313], ["O", 0.3285, 0.6726, 0.9591], ["O", 0.6285, 0.132, 0.704], ["O", 0.8625, 0.1653, 0.9595], ["O", 0.452, 0.3123, 0.916], ["Al", 0.7033, 0.0884, 0.9375], ["Al", 0.9244, 0.0863, 0.7587], ["O", 0.9498, 0.0198, 0.6535], ["P", 0.6013, 0.9187, 0.8829], ["O", 0.5378, 0.9238, 0.7375], ["O", 0.5667, 0.662, 0.7422], ["O", 0.4701, 0.496, 0.9608], ["O", 0.6564, 0.3845, 0.9607], ["Al", 0.5782, 0.4613, 0.9341], ["O", 0.5071, 0.3651, 0.7613], ["O", 0.5375, 0.9836, 0.6505], ["O", 0.3286, 0.6653, 0.7573], ["O", 0.4154, 0.7108, 0.6952], ["O", 0.671, 0.3251, 0.814], ["O", 0.1513, 0.6358, 0.9112], ["O", 0.314, 0.5136, 0.9104], ["O", 0.6378, 0.5334, 0.8051], ["O", 0.1078, 0.4445, 0.7477], ["Al", 0.1247, 0.4921, 0.8249], ["O", 0.7991, 0.6092, 0.6537], ["O", 0.9785, 0.138, 0.794], ["O", 0.3377, 0.1367, 0.9634], ["O", 0.1195, 0.2699, 0.8331], ["O", 0.9882, 0.9613, 0.9601], ["O", 0.7506, 0.681, 0.8588], ["O", 0.9499, 0.3715, 0.8167], ["Al", 0.2972, 0.0341, 0.782], ["O", 0.8258, 0.7289, 0.7777], ["Al", 0.3757, 0.9858, 0.8798], ["Al", 0.2608, 0.0022, 0.6749], ["Al", 0.469, 0.0379, 0.7263], ["P", 0.8169, 0.9304, 0.6712], ["O", 0.6318, 0.4496, 0.7133], ["O", 0.5609, 0.0133, 0.96], ["Al", 0.9983, 0.3264, 0.945], ["P", 0.7906, 0.5867, 0.79], ["O", 0.7733, 0.9328, 0.7512], ["O", 0.0169, 0.345, 0.9071], ["O", 0.206, 0.4949, 0.8582], ["O", 0.6136, 0.1925, 0.7552], ["O", 0.3105, 0.1504, 0.6502], ["O", 0.6289, 0.7701, 0.8045], ["O", 0.7065, 0.987, 0.9077], ["Al", 0.6157, 0.1685, 0.7937], ["Al", 0.2582, 0.7609, 0.935], ["O", 0.3524, 0.3267, 0.8157], ["Al", 0.1605, 0.5043, 0.8942], ["O", 0.0769, 0.8839, 0.6792], ["O", 0.8274, 0.2331, 0.6534], ["O", 0.3445, 0.6686, 0.6477]]}, "definitions": "The barrier for holes is the channel's valence edge less the insulator's, and that for electrons is the insulator's conduction edge less the channel's. By our own rule, the glass's valence edge passes over one filled level for every 20 anions, which in oxides usually puts it 0.2 to 0.7 eV under the highest, and with nitrogen can put it further. Its conduction edge passes over up to as many empty levels that are spread over fewer than ten atoms.", "run_times": ["r²SCAN and HSE06 on the channel's crystal (4 atoms): 11 s on 16 vCPUs (Intel Xeon).", "melt, quench and vibrations of the glass with PET-MAD, 6 runs (119 atoms): 1,137 to 1,260 s each on 4 vCPUs (Intel Xeon).", "r²SCAN relaxation of the glass in the DFT code, 6 runs (119 atoms): 108 to 383 s each on 16 vCPUs (AMD EPYC, Intel Xeon).", "levels of the glass in the DFT code, once with HSE06 and twice with dielectric-dependent PBE0, 6 runs (119 atoms): 293 to 445 s each on 16 vCPUs (AMD EPYC).", "melt and quench of the insulator on the channel with PET-MAD, 10 runs (301 atoms): 725 to 1,901 s each on 16 vCPUs (AMD EPYC, Intel Xeon).", "r²SCAN relaxation of the stack in the DFT code, 10 runs (391 atoms): 341 to 1,658 s each on 16 vCPUs (AMD EPYC, Intel Xeon)."]}